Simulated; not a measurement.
{"formula": "In6S7", "space_group": "P2_1/m", "property": "relaxed structure and ground state", "method": {"name": "MS2", "program": "VASP 6.6.1", "in_general": "The crystal is relaxed with density functional theory in VASP, a plane-wave PAW code, using MS2, a meta-GGA functional, with spin. DFT starts from a learned potential's guess (PET-MAD or PET-OMat) where that lies near the starting structure, and from the starting structure too where the guess goes far. A few collinear magnetic orders are tried wherever a moment survives, and the relaxation keeps the starting symmetry unless such an order lowers it. All this is at 0 K, for perfectly ordered crystals, without zero-point energy, spin–orbit coupling, a Hubbard U or long-range dispersion forces. VASP gives the energies, forces and stresses, and our own optimiser moves the atoms and the cell, with the stress corrected for the finite cutoff. In our tests, runs on one structure settled in states up to 0.17 eV per atom apart, and volumes were up to 8% too small."}, "values": {"volume_Å3_per_atom": 23.16, "density_g_per_cm3": 5.04, "formation_energy_eV_per_atom": -0.582, "band_gap_eV": 0.41, "least_direct_gap_eV": 0.41, "magnetic_order": "none"}, "structure": {"cell": {"a": 9.135, "b": 3.892, "c": 17.31, "beta": 101.9}, "sites": [["In", "2e", 0.0237, 0.25, 0.1033], ["In", "2e", 0.0676, 0.25, 0.6224], ["In", "2e", 0.3272, 0.25, 0.9679], ["In", "2e", 0.4703, 0.25, 0.7748], ["In", "2e", 0.645, 0.25, 0.4534], ["In", "2e", 0.8168, 0.25, 0.6883], ["S", "2e", 0.1154, 0.25, 0.8471], ["S", "2e", 0.1656, 0.25, 0.4955], ["S", "2e", 0.2411, 0.25, 0.2276], ["S", "2e", 0.5359, 0.25, 0.0898], ["S", "2e", 0.557, 0.25, 0.5901], ["S", "2e", 0.7535, 0.25, 0.3248], ["S", "2e", 0.8313, 0.25, 0.968]], "relaxed_in": "MS2", "starting_structure": "a measured one from the Crystallography Open Database", "before_relaxation": {"space_group": "P2_1/m", "cell": {"a": 9.09, "b": 3.887, "c": 17.192, "beta": 101.95}, "sites": [["In", "2e", 0.0213, 0.25, 0.1044], ["In", "2e", 0.0662, 0.25, 0.6214], ["In", "2e", 0.3281, 0.25, 0.9682], ["In", "2e", 0.4704, 0.25, 0.7747], ["In", "2e", 0.6447, 0.25, 0.4535], ["In", "2e", 0.8181, 0.25, 0.6889], ["S", "2e", 0.1174, 0.25, 0.8461], ["S", "2e", 0.1654, 0.25, 0.4947], ["S", "2e", 0.2403, 0.25, 0.2283], ["S", "2e", 0.5359, 0.25, 0.0895], ["S", "2e", 0.5562, 0.25, 0.5906], ["S", "2e", 0.7563, 0.25, 0.3257], ["S", "2e", 0.8311, 0.25, 0.9675]]}}, "measured": ["Measured at an unlisted temperature: a = 9.090 Å, b = 3.887 Å, c = 17.192 Å and β = 101.95° (Hogg and Duffin, Acta Crystallographica 23, 111, 1967; COD 2310405). The relaxed volume is 1.3% larger. In the measured cell, the relaxed fractional coordinates put every atom within 0.04 Å of its measured place."], "notes_on_the_results": {"notes": ["Relaxed In₆S₇: space group P2_1/m, 26 atoms in the primitive cell, 23.16 Å³ per atom, 5.04 g/cm³", "Neighbours: In1, In3 and In5 have 6 S at 2.54 to 2.79 Å [InS₆ octahedron, angles 84 to 99°]. In2 has 5 S (1 at 2.54, 2 at 2.58 and 2 at 3.27 Å) and 1 In at 2.76 Å [1 more S at 3.82 Å]. In4 has 7 S at 3.05 to 3.45 Å [1 more S at 3.71 Å]. In6 has 3 S (2 at 2.55 and 1 at 2.62 Å) and 1 In at 2.76 Å [InS₃, with angles of 96 and 99°]. S1 has 3 In (1 at 2.54 and 2 at 2.57 Å). S2 and S3 have 5 In (3 at 2.54 to 2.63 and 2 at 3.27 to 3.28 Å). S4 and S6 have 5 In (3 at 2.54 to 2.62 and 2 at 3.05 to 3.08 Å). S5 has 5 In (4 at 2.62 to 2.68 and 1 at 3.45 Å). S7 has 5 In (1 at 2.62, 2 at 2.78 and 2 at 2.79 Å).", "Formation energy: −0.582 eV per atom, from tetragonal In (space group I4/mmm) and orthorhombic S₈ (space group Fddd).", "Magnetism: no moments survive from a start with parallel spins.", "Band gap (MS2): 0.41 eV, direct, at the zone-boundary point k = (0, 0, 0.5). Here k is in the reciprocal axes of the conventional cell."]}, "run_times": {"this_calculation": ["The learned potential PET-MAD, first guess at the structure, which DFT may not use (26 atoms): 12 s on 4 vCPUs (Intel Xeon).", "VASP, MS2 single point (26 atoms, 8 k-points, spin-polarised, light settings): 16 min on 4 vCPUs (AMD EPYC).", "The learned potential PET-OMat, finite-difference Hessian to precondition DFT's relaxation, 2 runs (26 atoms): 19 to 21 s each on 4 vCPUs (AMD EPYC).", "VASP, MS2 relaxation, 2 runs (26 atoms): 22 min (36 k-points, 3 steps) and 39 min (16 k-points, 6 steps) on 16 vCPUs.", "VASP, MS2 single point with band energies (26 atoms, 36 k-points, bands at 100 k-points): 55 min on 16 vCPUs (AMD EPYC).", "Together these used 32 vCPU-hours."]}}